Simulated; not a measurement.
{"formula": "CaAgSb", "space_group": "P-62m", "property": "relaxed structure and formation energy", "method": {"name": "r²SCAN", "program": "dft", "known_error": "On compounds other than oxides and halides in our tests, it missed measured formation enthalpies by 0.06 eV per atom and volumes by 1.6% on average. Its competing phases and elements may have used any of our builds. Put on one zero, their energies agreed within 0.13 meV per atom in nine of ten, but about one magnetic run in fifty ended in another state."}, "notes": ["A learned potential took the relaxation's first steps, and DFT finished it. No distortion of lower symmetry was looked for, except any that an order of spins or orbitals brings, so the crystal may be unstable against one.", "The values with spin–orbit coupling rest on a further run, with no atom moved. All the others leave it out.", "The hull is built from a list of measured and predicted phases of these elements, in the same method. Most of those were relaxed by a learned potential and then loosely by DFT, which in a few left the potential's cell as it was.", "In our tests the cohesive energies of 22 transition metals missed by 0.4 eV per atom on average, and a compound carries its elements' errors in proportion.", "A label such as Sb1 counts that element's sites, in the structure's order.", "The formation energy is relative to fcc Ca, fcc Ag and rhombohedral Sb.", "Its two gaps alone don't show whether spin–orbit coupling has inverted the bands."], "caution": "Some of these results are doubtful; see the notes after them.", "structure": {"cell": {"a": 7.529, "c": 4.547}, "sites": [["Ca", "3f", 0.42, 0, 0], ["Ag", "3g", 0.7532, 0, 0.5], ["Sb", "1a", 0, 0, 0], ["Sb", "2d", "1/3", "2/3", 0.5]], "relaxed_in": "r²SCAN", "before_relaxation": {"source": "a calculated one from the Open Quantum Materials Database", "space_group": "P-62m", "cell": {"a": 7.55, "c": 4.547}, "sites": [["Ca", "3f", 0.4192, 0, 0], ["Ag", "3g", 0.752, 0, 0.5], ["Sb", "1a", 0, 0, 0], ["Sb", "2d", "1/3", "2/3", 0.5]]}}, "values": {"formation_energy_eV_per_atom": -0.808, "energy_above_hull_meV_per_atom": 0, "cohesive_energy_eV_per_atom": 3.31, "band_gap_eV": 0.0, "states_at_fermi_level_per_eV_per_atom": 0.003, "unenhanced_sommerfeld_coefficient_mJ_per_K2_per_mol_of_atoms": 0.007, "density_g_per_cm3": 6.02, "volume_Å3_per_atom": 24.8, "magnetic_order": "none", "formation_energy_with_spin_orbit_eV_per_atom": -0.807, "band_gap_with_spin_orbit_eV": 0.09, "dimensions_of_bonding": 3, "is_polar": false, "nearest_neighbours_Å": {"Ag–Sb": 2.89, "Ca–Sb": 3.16}, "neighbours": {"Ca": "5 Sb (1 at 3.16 and 4 at 3.20 Å), 6 Ag (2 at 3.39 and 4 at 3.57 Å) and 4 Ca at 3.91 Å", "Ag": "4 Sb (2 at 2.89 and 2 at 2.94 Å), 2 Ag at 3.22 Å and 6 Ca (2 at 3.39 and 4 at 3.57 Å)", "Sb1": "6 Ag at 2.94 Å and 3 Ca at 3.16 Å", "Sb2": "3 Ag at 2.89 Å and 6 Ca at 3.20 Å"}, "lowest_mixture_of_other_formulas": [{"formula": "CaSb", "space_group": "P-62m", "share_of_atoms": 0.667, "formation_energy_eV_per_atom": -1.098, "structure_is_by_analogy": true}, {"formula": "Ag", "share_of_atoms": 0.333}], "energy_above_that_mixture_meV_per_atom": -76}, "measured": ["Measured on CaAgSb (Pnma): volume 24.75 Å³/atom (diffraction)."], "notes_on_the_results": {"notes": ["The states at the Fermi level are averaged over about 0.1 eV. The mesh of k-points doesn't resolve so few, so they and the Sommerfeld coefficient are only rough.", "Another structure of this formula, one built by analogy with a form of CaAgBi, in space group P6_3mc, lies 4 meV per atom above the crystal, which counts as a tie, and has nearly the same volume.", "Another structure of this formula, a measured one (COD 1509165) in space group Pnma, lies 7 meV per atom above the crystal.", "The relaxed crystal is itself among the listed phases, one built by analogy with a form of CaAgAs.", "No moments survive from a start with parallel spins.", "Any gap is under 0.05 eV, as the valence and conduction bands touch or nearly do. They are at most 0.01 eV apart.", "Its bands, in r²SCAN, touch or overlap only slightly, and that functional can close a real gap."]}, "run_times": {"relaxation_and_ground_state": ["The learned potential PET-MAD, first guess at the structure, which DFT may not use (9 atoms): 10 s on 4 vCPUs (Intel Xeon).", "r²SCAN single point, 5 runs (9 atoms): from 9 s (96 k-points, light settings) to 30 s (288 k-points) on 4 vCPUs (Intel Xeon), summing to 1.7 min.", "r²SCAN relaxation (9 atoms, 112 k-points, 5 steps): 39 s on 4 vCPUs (Intel Xeon).", "r²SCAN single point with band energies, 4 runs (9 atoms, 112 k-points): from 17 s (bands at 3 k-points) to 47 s (bands at 76 k-points) on 4 vCPUs (Intel Xeon), summing to 1.9 min.", "r²SCAN single point with band energies (9 atoms, 112 k-points, bands at 297 k-points): 8 s on 16 vCPUs (AMD EPYC).", "r²SCAN single point with density of states (9 atoms, 112 k-points, 896-point k-mesh for the density of states): 52 s on 4 vCPUs (Intel Xeon).", "r²SCAN+SOC single point with density of states (9 atoms, 112 k-points, 896-point k-mesh for the density of states): 44 s on 16 vCPUs (AMD EPYC).", "r²SCAN+SOC single point with band energies, 2 runs (9 atoms, 112 k-points): 7 s (with a search for the band edges over many further k-points) and 8 s (bands at 10 k-points) on 16 vCPUs (AMD EPYC).", "Together these used 39 vCPU-minutes."]}}